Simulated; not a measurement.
{"formula": "CoTa2S6", "space_group": "C2/m", "property": "magnetic ground state among collinear orders", "method": {"name": "r²SCAN+rVV10", "program": "dft", "known_error": "On insulators without a U in our tests, it told rightly whether a magnet has a net moment or is an antiferromagnet in 124 of 135, missed measured ordered moments by 0.4 μB on average, and gave an order to 9 of 22 that really have none. Its competing phases and elements may have used one too. Put on one zero, their energies agreed within 0.13 meV per atom in nine of ten, but about one magnetic run in fifty ended in another state."}, "notes": ["The moments are spins alone, and a site's is that within a sphere whose radius is about 0.4 of its atom's shortest bond.", "The values with spin–orbit coupling rest on a further run, with no atom moved and the spins started along c. All the others leave it out.", "r²SCAN's large moments can open a gap in a chalcogenide or pnictide of Fe, Co or Ni that is really a metal, as FeSe is, though a real gap may also be over twice as wide."], "caution": "Some of these results are doubtful; see the notes after them.", "values": {"magnetic_order": "antiferromagnetic", "kind_of_order_is_decided_in_this_method": false, "net_moment_μB_per_formula_unit": 0.0, "site_moments_μB": {"Co": [1.01, -1.01], "Ta": [0.03, -0.03, 0.0]}, "with_spin_orbit": {"sizes_of_spin_moments_μB": {"Co": 1.0}}, "without_it_on_the_same_k_points": {"sizes_of_spin_moments_μB": {"Co": 1.01}}, "list_of_orders_from_another_structure_or_filling": [{"order": "parallel spins", "energy_meV_per_magnetic_atom": 0}, {"order": "spins opposed in none of the Co–Co pairs at 3.26 Å, none at 6.20 Å and all at 9.03 Å", "energy_meV_per_magnetic_atom": 0.6}, {"order": "spins opposed in none of the Co–Co pairs at 3.26 Å, all at 6.20 Å and all at 9.03 Å", "energy_meV_per_magnetic_atom": 0.9}, {"order": "spins opposed in none of the Co–Co pairs at 3.26 Å, all at 6.20 Å and none at 9.03 Å", "energy_meV_per_magnetic_atom": 1.8}, {"order": "the ground state's order (spins opposed in half of the Co–Co pairs at 3.26 Å, 3/4 at 6.20 Å and 1/4 at 9.03 Å)", "energy_meV_per_magnetic_atom": 2.0}, {"order": "spins opposed in all of the Co–Co pairs at 3.26 Å, half at 6.20 Å and half at 9.03 Å", "energy_meV_per_magnetic_atom": 26}]}, "structure": {"cell": {"a": 11.974, "b": 3.266, "c": 9.921, "beta": 117.67}, "sites": [["Co", "2a", 0, 0, 0], ["Ta", "4i", 0.3153, 0, 0.7083], ["S", "4i", 0.0089, 0, 0.2273], ["S", "4i", 0.2072, 0, 0.1182], ["S", "4i", 0.3423, 0, 0.4627]], "relaxed_in": "r²SCAN+rVV10", "starting_structure": "a calculated one from the Alexandria database"}, "ground_state": {"method": "r²SCAN+rVV10", "program": "dft", "energy_above_hull_meV_per_atom": 48}, "notes_on_the_results": {"notes": ["The lowest orders lie so close that the rougher and the final runs rank them differently, so the kind of order isn't decided.", "By their coarse meshes of k-points, the list's energies can be several meV off.", "The runs in the list of orders had another structure, spin state or filling of the orbitals than the ground state, so their energies don't measure the coupling of its spins.", "Spins are opposed in half of the Co–Co pairs at 3.27 Å.", "This is the lowest state found from 16 collinear starts. The list's distances and energies, per Co, are from rougher runs with fewer k-points, on the structure to which parallel spins first relaxed. With the two compared states relaxed and with the full k-points, this state lies 1.5 meV per Co below parallel spins. The list leaves out further states, from +3.0 up.", "Parallel spins gain 29 meV per Co by a distortion that changes the crystal's symmetry, to which an opposed order led, and the comparison allows for that.", "In its magnetic order, a distortion strains the crystal by up to 1.8% and shifts atoms by up to 0.10 Å, which is averaged out in the structure that is given.", "The ground state's band edges weren't searched for again with spin–orbit coupling, so its gap with that may be too wide."]}}